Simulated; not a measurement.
{"step": "CCHCHCCCHO* + O* → CCHCHCCCO* + OH*", "face": "Ir(211)", "about": "Part of a network of reactions for the thermal atomic layer deposition of Ir on itself. The slab was cut from the crystal at rev-vdW-DF2's lattice (a = 3.859 Å), and is 8.5 Å thick, with its lowest 50% of atoms held. It has (111) terraces three atoms wide, between (100) steps. In rev-vdW-DF2's tests of this slab with Cl, CO and an adatom, a finer k-mesh than the energies' moved an energy of adsorption by up to 0.008 eV (0.4%), a wider cell (where the site was the same) by 0.009 eV (0.5%), and more held layers by 0.02 eV (1.2%), where the percentages are of those energies' mean size.", "method": "Plane-wave PAW DFT in our DFT code. rev-vdW-DF2 made the structures and vibrations, from starts that learned potentials proposed, and r²SCAN+rVV10, optB88-vdW and RPBE are single points on those structures. optB88-vdW is close kin to rev-vdW-DF2, so their agreement shows little, and RPBE has no dispersion, so it binds large fragments too weakly. A star marks what is adsorbed. Each fragment is alone in its cell on a clean face, where a film that grows is crowded and rough. Energies are electronic, with no zero-point energy unless they say so. The slab is Ir72, with its lowest 36 atoms held, in a cell of 1.09 nm² by 25 Å, with a dipole correction. Its k-mesh is 2×2 shifted for structures and 3×3 shifted for energies, which are extrapolated from a Gaussian smearing of 0.2 eV. Each energy had a search for lower electronic states. rev-vdW-DF2's also tested for a magnet, and the other methods have spin only where it found one. Wavenumbers are with the slab held still, so by the reduced mass the stretch of a bond to one of its atoms is too low, by up to about half where that atom is much the lighter. Reactants and products are each at their lowest found, and apart, from runs that aren't among those timed here. Atoms count as bonded within 1.22 times the sum of their covalent radii plus 0.1 Å, and hollows of different stacking aren't told apart.", "search": "The learned potential PET-MAD began 18 scans and 40 guesses with the bonds half made, and refined the lowest, which it also tried at 24 other places. Another learned potential climbed from 32 copies of the lowest tops. DFT tried 4 of the lowest paths, and a lower one may exist. Moves between sites and conformers are taken to be faster than the step. One calculator jumped between all these structures, which is the likely cause of any warning on its trajectory's energy.", "known_errors": ["Against 15 barriers of small molecules on Ru, Rh, Ir and NiAl, derived from measurements (three are those of functionals that match molecular beams, one of them RPBE), the mean absolute error was 0.41 eV (46% of the mean size) in rev-vdW-DF2, 0.50 (55%) in r²SCAN+rVV10, 0.35 (39%) in optB88-vdW and 0.16 (18%) in RPBE. On average rev-vdW-DF2 put the 7 from the gas 0.56 eV (77%) too low, the 5 splittings on the surface 0.29 eV (31%) too low and the 3 recombinations 0.28 eV (22%) too high. In rev-vdW-DF2, 29 differences between them of over 0.2 eV (0.87 on average) were 58% off, and 86% had the right sign. So rev-vdW-DF2 missed our pass mark (0.2 eV and 25%, with differences under 50% off and 85% right in sign). RPBE met it. Trends between faces are barely tested. No measured case had a halogen, a precursor or a large ligand, or was on Mo or a silicide.", "A random 162 steps were searched again on PET-MAD alone, about three times as hard and from another seed. In rev-vdW-DF2 its top was over 0.1 eV lower (about 14% of a typical barrier) in 24, and that much higher in 11. Only 10 of the lower ones were converged saddles that lead to the products, and those were at most 0.5 eV lower.", "As a test of the program alone, VASP made r²SCAN+rVV10 single points on the same structures for 1099 steps of smaller fragments without spin. Its barriers differed from our DFT code's by a mean 0.004 eV (0.6% of their mean size), and by at most 0.03."], "outcome": "The top is a saddle that was converged on DFT's forces, with a negative curvature along its mode. DFT relaxations from its two sides gave the structures before and after it. Those could stop at 0.05 eV/Å, so either may be a shelf and no true minimum.", "top_above_the_reactants_eV": {"rev-vdW-DF2": 1.66, "r²SCAN+rVV10": 1.75, "optB88-vdW": 1.69, "RPBE": 1.74, "range": "0.09 eV, 5% of their mean size (0.09 eV without RPBE)"}, "reaction_energy_eV": {"rev-vdW-DF2": 0.15, "r²SCAN+rVV10": 0.09, "optB88-vdW": 0.2, "RPBE": -0.04, "range": "0.24 eV, 200% of their mean size (0.11 eV without RPBE)", "signs": "differ, but only by RPBE's"}, "rates": {"about": "By transition-state theory, at kT/h over the highest in free energy of the top and the two sides, with no tunnelling, diffusion or count of equivalent paths. Where two fragments meet, a constant is per site, and is to be multiplied by both coverages. The adsorbate's atoms vibrate harmonically on a rigid slab, with imaginary modes and those under 50 cm⁻¹ raised to that, which understates the entropy of what is loosely bound.", "°C": [200, 300, 400], "forward": {"rev-vdW-DF2_zero_point_change_to_the_top_eV": -0.15, "rev-vdW-DF2_prefactor_over_the_top_at_300_°C_per_s": "6.5e+12", "log10_rate_constant_per_s": {"rev-vdW-DF2": [-3.3, -0.5, 1.5], "r²SCAN+rVV10": [-4.4, -1.3, 0.8], "optB88-vdW": [-3.7, -0.8, 1.3], "RPBE": [-4.2, -1.2, 1.0], "range": [1.1, 0.8, 0.7], "range_without_RPBE": [1.1, 0.8, 0.7]}}, "backward": {"rev-vdW-DF2_zero_point_change_to_the_top_eV": -0.14, "rev-vdW-DF2_prefactor_over_the_top_at_300_°C_per_s": "1.5e+12", "log10_rate_constant_per_s": {"rev-vdW-DF2": [-2.4, 0.1, 1.9], "r²SCAN+rVV10": [-4.1, -1.2, 0.8], "optB88-vdW": [-2.3, 0.3, 2.0], "RPBE": [-5.3, -2.2, -0.1], "range": [3.0, 2.5, 2.1], "range_without_RPBE": [1.8, 1.5, 1.2]}}}, "in_rev-vdW-DF2": {"apart": {"CCHCHCCCHO*": "C to 3 Ir; C to 1 Ir (×2); C to 2 Ir (×2); O to 1 Ir", "O*": "O to 2 Ir", "CCHCHCCCO*": "C to 3 Ir; C to 1 Ir (×3); C to 2 Ir (×2)", "OH*": "O to 2 Ir"}, "along_the_path": {"before": {"eV_against_the_top_on_the_structures_mesh": -1.23, "parting_C8–H9_Å": 1.11, "forming_H9–O11_Å": 3.03, "bonded": "C to 3 Ir; C to 1 Ir (×2); C to 2 Ir (×2); O to 1 Ir; O to 2 Ir"}, "top": {"eV_against_the_top_on_the_structures_mesh": 0.0, "parting_C8–H9_Å": 1.42, "forming_H9–O11_Å": 1.2, "bonded": "C to 3 Ir; C to 1 Ir (×2); C to 2 Ir (×2); O to 1 Ir; O to 2 Ir"}, "after": {"eV_against_the_top_on_the_structures_mesh": -0.87, "parting_C8–H9_Å": 2.45, "forming_H9–O11_Å": 0.98, "bonded": "C to 3 Ir; C to 1 Ir (×2); C to 2 Ir (×2); O to 2 Ir"}}, "at_the_top": {"bonds_to_the_slab_Å": {"C1–Ir(s)": [1.99, 2.02, 2.09], "C2–Ir(s)": [2.38], "C4–Ir(s)": [2.19], "C6–Ir(s)": [2.06, 2.17], "C7–Ir(s)": [2.1, 2.12], "O10–Ir(s)": [2.3], "O11–Ir(s)": [2.0, 2.12]}, "own_bonds_Å": {"C1–C2": 1.46, "C2–C4": 1.47, "C4–C6": 1.44, "C6–C7": 1.45, "C7–C8": 1.46, "C8–O10": 1.23, "H9–O11": 1.2}, "bader_charge_e": -1.43, "bader_charges_e": {"C1": -0.34, "C2": -0.06, "C4": -0.06, "C6": -0.18, "C7": -0.23, "C8": 0.75, "O10": -1.03, "O11": -0.85}, "work_function_eV": {"clean": 5.53, "with_it": 5.08}, "d_band_centre_of_the_bonded_atoms_when_clean_eV": -2.09, "largest_move_of_a_slab_atom_Å": 0.19, "wavenumbers_cm-1": "1389i 160 180 217 286 292 308 339 364 420 429 438 487 500 523 546 631 673 705 780 820 874 966 1054 1096 1191 1219 1261 1365 1435 1513 3024 3062", "structure_Å": "C1 0.00 0.00 0.14; C2 -0.57 -0.70 1.29; H3 -1.03 -0.12 2.10; C4 0.26 -1.87 1.63; H5 0.25 -2.29 2.64; C6 1.29 -2.17 0.67; C7 2.50 -2.96 0.62; C8 3.59 -3.21 1.56; H9 3.32 -4.53 2.01; O10 4.77 -2.88 1.42; O11 2.90 -5.58 1.60; Ir(s) -1.18 0.44 -1.40; Ir(s) 1.02 -1.27 -1.17; Ir(s) 1.32 1.34 -0.58; Ir(s) -2.51 -1.35 0.07; Ir(s) -0.54 -3.19 0.08; Ir(s) 3.12 -2.99 -1.39; Ir(s) 1.65 -4.82 0.07; Ir(s) 5.57 -2.15 -0.61; Ir(s) 3.79 -6.52 0.08"}}, "run_times": ["a search for a fragment's poses with the learned potential PET-MAD (82 atoms): 753 s on 16 vCPUs (AMD EPYC).", "a search for a step's saddles with the learned potential PET-MAD (83 atoms): 1,071 s on 16 vCPUs (Intel Xeon).", "rev-vdW-DF2 search for a saddle and its ends in our DFT code, with the learned potential PET-MAD choosing the steps, 2 runs (83 atoms): 571 to 834 s each on 16 vCPUs (AMD EPYC).", "rev-vdW-DF2 relaxation of a slab in our DFT code (72 atoms): 37 s on 16 vCPUs (AMD EPYC).", "rev-vdW-DF2 single point on a slab in our DFT code, with a search for lower electronic states, 3 runs (72 to 83 atoms): 23 to 742 s each on 16 vCPUs (AMD EPYC).", "r²SCAN+rVV10 single point on a slab in our DFT code, with a search for lower electronic states, 2 runs (72 to 83 atoms): 120 to 388 s each on 16 vCPUs (AMD EPYC, Intel Xeon).", "optB88-vdW single point on a slab in our DFT code, with a search for lower electronic states, 2 runs (72 to 83 atoms): 48 to 101 s each on 16 vCPUs (AMD EPYC).", "RPBE single point on a slab in our DFT code, with a search for lower electronic states, 2 runs (72 to 83 atoms): 37 to 72 s each on 16 vCPUs (AMD EPYC, Intel Xeon).", "searches for saddles and their ends with a learned potential, and not DFT (83 atoms): 26 s on one shared H100.", "rev-vdW-DF2 force constants of an adsorbate by finite differences in our DFT code, 2 runs (83 atoms): 710 to 1,163 s each on 16 vCPUs (AMD EPYC, Intel Xeon)."]}